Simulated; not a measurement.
{"material": "Pm-3m LuMg(100) on C2/m Ni₃Sn₄(001)", "family": "joints between two conductors", "design": {"substrate": "Ni3Sn4", "film": "LuMg", "fit": 1}, "method": "One abrupt interface between two stoichiometric slabs in vacuum, at 0 K, with the film strained to the substrate. Indices are on the axes of each space group's standard setting. Each crystal was relaxed beforehand in r²SCAN+rVV10 in VASP. The learned potential PET-MAD ranked its faces and endings, and with D3 chose the arrangement, and but for magnetic metals and some other magnets set the film's thinning and inner displacements and each slab's far face, which DFT holds as they are. r²SCAN+rVV10 in our DFT code (PAW, 480 eV, dipole correction) relaxed up to 6 Å on each side of the interface, and the same atoms of each slab alone, for up to three pairs of endings. The values are those of the pair with the highest work of separation less the cost of its two cuts, which is the potential's less what the bare slabs gain in DFT.", "check_against_measurements": {"summary": "The works were compared with published values for 30 pairs. The 6 pairs of solid elements, whose values rest on estimated surface energies, were 0.27 J/m² off (root mean square), but the 24 of a metal on a carbide, nitride or boride, mostly measured as liquid drops and then raised by 28% (the median by which the solid metals' calculated surface energies exceed their liquids' measured surface tensions), were 1.3 J/m² too high on average, and their differences hardly beat predicting none (1.15 against 1.26 J/m²). The work functions of 41 faces, nearly all of elements, were 0.31 eV off, and 0.11 eV too low on average. Works between other compounds, and the distance, are unchecked. About a fifth of the library was added after this comparison: most of its magnets, ordered alloys and semimetals, every crystal of over 24 atoms, and those with Pr, Nd or a noble gas.", "properties": {"work of separation": {"bar": "missed, with an error in a change of 1.18 J/m², against a bar of 0.45 and 1.44 for predicting no change", "least_change_taken_as_resolved": "1.45 J/m²"}, "contact potential": {"bar": "missed, with an error in a change of 0.41 eV, against a bar of 0.30 and 0.82 for predicting no change", "least_change_taken_as_resolved": "0.45 eV"}}}, "known_limit": "Where our DFT code holds a lanthanide's 4f shell in the core, it uses pslibrary's PAW files with an added f projector. That projector was set by agreement with VASP, so a repeat in VASP isn't wholly independent.", "warnings": ["The 4f electrons of Lu are held in the core, as for a trivalent atom, by pslibrary's PAW files with an added f projector that was set by agreement with VASP.", "Nothing tests how far the two crystals would react in time, or whether this interface could be grown. Other faces, endings or oxygen contents can give very different values."], "substrate": {"formula": "Ni3Sn4", "space_group": "C2/m", "lattice_lengths_A": [12.135, 4.041, 5.201], "face": "(001)", "cells_in_the_ending": 1, "outer_planes_before_relaxing": "NiSn, Sn at 0.7 Å, Ni at 1.7 Å, Sn at 2.6 Å", "on_the_relaxed_bare_face": "each element's outermost atom lies at a depth of 0.0 Å for Sn and 0.1 Å for Ni", "bare_work_function_eV": 4.43}, "film": {"formula": "LuMg", "space_group": "Pm-3m", "lattice_lengths_A": [3.71, 3.71, 3.71], "face": "(100)", "cells_in_the_ending": 1, "outer_planes_before_relaxing": "Lu, Mg at 1.9 Å", "on_the_relaxed_bare_face": "each element's outermost atom lies at a depth of 0.0 Å for Lu and 1.7 Å for Mg", "note": "The lattice lengths are the unstrained crystal's, and the bare levels the strained film's.", "bare_work_function_eV": 3.21}, "fit": "5 cells of LuMg(100) on 3 of Ni₃Sn₄(001), with [02-1] along [1-30], in 73.6 Å² and 103 atoms; the film is strained by +3.5% and +3.3% in the plane and −3.1% along its normal", "values": {"work_of_separation_J_per_m2": 2.73, "shortest_distance_across_A": 2.44, "contact_potential_eV": -1.22}, "standard_errors": {}, "definitions": {"work_of_separation_J_per_m2": "The energy to part the interface into two relaxed slabs, with the film still strained.", "shortest_distance_across_A": "The shortest distance between an atom of the substrate and one of the film.", "contact_potential_eV": "The film's work function less the substrate's, on the bare faces that join."}, "search": ["the learned potential PET-MAD, with D3's dispersion, relaxed 32 placings of 2 pairs of endings, and has a work of separation of 2.81 J/m² for this one", "Ni₃Sn₄ ends, before relaxing and in one cell of its face, in NiSn, Sn at 0.7 Å, Ni at 1.7 Å, Sn at 2.6 Å", "LuMg ends, before relaxing and in one cell of its face, in Lu, Mg at 1.9 Å"], "other_endings": ["in the same DFT with LuMg ending in Mg, Lu at 1.9 Å, which ranks 0.97 J/m² behind: contact potential −0.84 eV and work of separation 1.75 J/m², with a bare work function of 3.59 eV for LuMg and Mg–Ni nearest across (its joined cell's furthest atom, of Mg, moved 0.58 Å)"], "bonding": "shortest distance across 2.44 Å (Lu–Ni, the film's atom first); contacts within 1.17 times their covalent radii and 0.7 Å of both atoms' shortest: Lu–Ni 6.8 per nm² at 2.44–3.52 Å, Lu–Sn 12.2 per nm² at 2.91–3.25 Å", "structure": {"cell_A": [[-6.061, -6.068, 0.0], [6.061, -6.068, 0.0], [0.0, 0.0, 40.96]], "symbols": "Ni Sn Sn Ni Sn Sn Ni Ni Sn Sn Ni Sn Sn Ni Ni Sn Sn Ni Sn Sn Ni Ni Sn Sn Ni Sn Sn Ni Ni Sn Sn Ni Sn Sn Ni Ni Sn Sn Ni Sn Sn Ni Ni Sn Sn Ni Sn Sn Ni Ni Sn Sn Ni Sn Sn Ni Ni Sn Sn Ni Sn Sn Ni Mg Lu Mg Lu Mg Lu Mg Lu Mg Lu Mg Lu Mg Lu Mg Lu Mg Lu Mg Lu Mg Lu Mg Lu Mg Lu Mg Lu Mg Lu Mg Lu Mg Lu Mg Lu Mg Lu Mg Lu", "substrate_atoms": 63, "positions_from_the_learned_potential_A": [[-2.02, -5.5, 6.74], [-0.0, -3.92, 6.65], [4.04, -7.1, 7.11], [-2.02, -3.33, 8.16], [-2.02, -5.7, 9.18], [-0.0, -2.87, 9.71], [4.04, -7.27, 9.87], [-0.0, -0.79, 11.51], [0.0, -5.15, 11.62], [-2.02, -2.36, 12.25], [-2.02, -4.7, 13.19], [0.0, -0.98, 14.13], [-0.0, -4.26, 14.77], [-2.02, -2.55, 14.88], [-0.01, -2.13, 16.55], [4.06, -6.51, 16.72], [-2.03, -3.74, 17.12], [-2.07, -6.07, 18.18], [-0.06, -2.42, 19.26], [-0.1, -5.73, 19.75], [-2.11, -3.97, 19.57], [2.02, -5.5, 6.74], [-2.02, -9.99, 6.65], [-4.04, -7.1, 7.11], [2.02, -3.33, 8.16], [2.02, -5.7, 9.18], [-2.02, -8.94, 9.71], [-4.04, -7.27, 9.87], [-2.02, -6.86, 11.51], [4.04, -5.15, 11.62], [2.02, -2.36, 12.25], [2.02, -4.7, 13.19], [-2.02, -7.05, 14.13], [4.04, -4.26, 14.77], [2.02, -2.55, 14.88], [-2.02, -8.23, 16.48], [-4.07, -6.55, 16.7], [1.98, -3.71, 17.25], [2.0, -6.04, 18.24], [-1.9, -8.46, 19.03], [4.03, -5.44, 19.77], [1.98, -3.89, 19.84], [-0.0, -11.57, 6.74], [2.02, -9.99, 6.65], [-0.0, -7.1, 7.11], [-0.0, -9.4, 8.16], [0.0, -11.77, 9.18], [2.02, -8.94, 9.71], [0.0, -7.27, 9.87], [2.02, -6.86, 11.51], [-4.04, -5.15, 11.62], [0.0, -8.43, 12.25], [0.0, -10.77, 13.19], [2.02, -7.05, 14.13], [-4.04, -4.26, 14.77], [0.0, -8.62, 14.88], [2.03, -8.17, 16.54], [-0.0, -6.54, 16.67], [0.08, -9.84, 17.17], [0.03, -0.04, 18.33], [2.05, -8.35, 19.25], [-3.95, -5.63, 20.1], [0.06, -10.06, 19.68], [3.3, -8.05, 34.31], [-1.55, -4.4, 32.51], [3.3, -8.05, 30.72], [-1.55, -4.4, 28.96], [3.3, -8.04, 27.16], [-1.56, -4.4, 25.43], [3.36, -7.97, 23.73], [-1.44, -4.16, 21.94], [-0.34, -6.84, 34.31], [0.87, -9.26, 32.51], [-0.34, -6.83, 30.72], [0.87, -9.26, 28.96], [-0.34, -6.83, 27.16], [0.88, -9.27, 25.37], [-0.49, -6.82, 23.61], [0.89, -9.25, 21.94], [-1.55, -10.48, 34.31], [-0.34, -0.76, 32.51], [-1.55, -10.47, 30.72], [-0.34, -0.76, 28.96], [-1.55, -10.47, 27.16], [-0.29, -0.73, 25.4], [-1.61, -10.52, 23.7], [-0.23, -0.63, 21.77], [0.87, -3.2, 34.31], [2.08, -5.62, 32.51], [0.87, -3.19, 30.72], [2.08, -5.62, 28.96], [0.87, -3.19, 27.16], [2.03, -5.63, 25.42], [0.89, -3.17, 23.75], [2.01, -5.77, 21.87], [-3.98, -5.62, 34.31], [-2.76, -8.05, 32.51], [-3.98, -5.62, 30.72], [-2.76, -8.04, 28.96], [-3.98, -5.62, 27.16], [-2.74, -8.06, 25.41], [-3.86, -5.68, 23.61], [-2.98, -8.3, 21.74]], "relaxed_positions_A": [[-2.02, -5.5, 6.74], [-0.0, -3.92, 6.65], [4.04, -7.1, 7.11], [-2.02, -3.33, 8.16], [-2.02, -5.7, 9.18], [-0.0, -2.87, 9.71], [4.04, -7.27, 9.87], [0.0, -0.79, 11.51], [0.0, -5.15, 11.62], [-2.02, -2.36, 12.25], [-2.02, -4.7, 13.19], [0.0, -0.98, 14.13], [0.0, -4.26, 14.77], [-2.02, -2.55, 14.88], [-0.01, -2.1, 16.55], [4.05, -6.48, 16.72], [-2.03, -3.73, 17.14], [-2.07, -6.07, 18.23], [-0.06, -2.4, 19.24], [-0.06, -5.79, 19.78], [-2.08, -3.98, 19.59], [2.02, -5.5, 6.74], [-2.02, -9.99, 6.65], [-4.04, -7.1, 7.11], [2.02, -3.33, 8.16], [2.02, -5.7, 9.18], [-2.02, -8.94, 9.71], [-4.04, -7.27, 9.87], [-2.02, -6.86, 11.51], [4.04, -5.15, 11.62], [2.02, -2.36, 12.25], [2.02, -4.7, 13.19], [-2.02, -7.05, 14.13], [4.04, -4.26, 14.77], [2.02, -2.55, 14.88], [-2.04, -8.2, 16.49], [-4.06, -6.51, 16.71], [1.98, -3.7, 17.28], [2.0, -6.05, 18.23], [-1.91, -8.47, 19.05], [4.02, -5.48, 19.8], [1.95, -3.89, 19.91], [-0.0, -11.57, 6.74], [2.02, -9.99, 6.65], [-0.0, -7.1, 7.11], [-0.0, -9.4, 8.16], [0.0, -11.77, 9.18], [2.02, -8.94, 9.71], [0.0, -7.27, 9.87], [2.02, -6.86, 11.51], [-4.04, -5.15, 11.62], [0.0, -8.43, 12.25], [0.0, -10.77, 13.19], [2.02, -7.05, 14.13], [-4.04, -4.26, 14.77], [0.0, -8.62, 14.88], [2.03, -8.16, 16.55], [-0.02, -6.51, 16.68], [0.07, -9.83, 17.18], [0.02, -0.02, 18.31], [2.08, -8.35, 19.26], [-3.99, -5.63, 20.08], [0.04, -10.07, 19.68], [3.3, -8.05, 34.28], [-1.54, -4.41, 32.47], [3.31, -8.05, 30.68], [-1.54, -4.4, 28.92], [3.31, -8.04, 27.12], [-1.55, -4.4, 25.4], [3.35, -7.99, 23.72], [-1.44, -4.22, 21.94], [-0.33, -6.84, 34.28], [0.88, -9.26, 32.47], [-0.33, -6.83, 30.68], [0.88, -9.26, 28.92], [-0.33, -6.83, 27.12], [0.89, -9.26, 25.35], [-0.47, -6.81, 23.62], [0.84, -9.21, 21.89], [-1.54, -10.48, 34.28], [-0.33, -0.76, 32.47], [-1.54, -10.47, 30.68], [-0.33, -0.76, 28.92], [-1.54, -10.47, 27.12], [-0.28, -0.73, 25.36], [-1.58, -10.51, 23.68], [-0.23, -0.7, 21.76], [0.88, -3.2, 34.28], [2.09, -5.62, 32.47], [0.88, -3.19, 30.68], [2.09, -5.62, 28.92], [0.88, -3.19, 27.12], [2.04, -5.62, 25.4], [0.89, -3.18, 23.74], [2.02, -5.68, 21.92], [-3.97, -5.62, 34.28], [-2.75, -8.05, 32.47], [-3.97, -5.62, 30.68], [-2.75, -8.04, 28.92], [-3.97, -5.62, 27.12], [-2.75, -8.06, 25.38], [-3.89, -5.65, 23.59], [-2.98, -8.23, 21.74]], "largest_force_eV_per_A": 0.013}, "run_times": ["structure search with the learned potential PET-MAD and D3 (103 atoms): 191 s on 16 vCPUs (AMD EPYC).", "r²SCAN+rVV10 relaxation of a slab in our DFT code, 4 runs (40 to 103 atoms): 65 to 1,728 s each on 16 vCPUs (AMD EPYC, Intel Xeon).", "r²SCAN+rVV10 single point of a slab in our DFT code, 4 runs (40 to 103 atoms): 60 to 2,226 s each on 16 vCPUs (AMD EPYC, Intel Xeon).", "r²SCAN+rVV10 relaxation of a slab in our DFT code (63 atoms): 107 s on 16 vCPUs (Intel Xeon).", "r²SCAN+rVV10 single point of a slab in our DFT code (63 atoms): 147 s on 16 vCPUs (Intel Xeon)."]}